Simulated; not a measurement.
{"formula": "BaNi2Sb2", "space_group": "I4/mmm", "property": "plasma frequency and Fermi velocity", "method": {"name": "r²SCAN", "program": "The DFT code and BoltzTraP2 26.3.1", "known_error": "In our tests on 28 metals, its plasma frequencies missed the measured ones by 13% in the median and were mostly too high, most of all in the magnets Fe and FeSn, at 1.7 and 2.6 times the measured."}, "notes": ["BoltzTraP2 interpolated the bands from 180 irreducible k-points. The sums over the Fermi surface are at 300 K, without spin–orbit coupling. The plasma frequency is Drude's, unscreened. All electrons are taken to have one mean free path λ, which isn't calculated. Correlations that make electrons heavier are left out."], "structure": {"cell": {"a": 4.51, "c": 11.284}, "sites": [["Ba", "2a", 0, 0, 0], ["Ni", "4d", 0, 0.5, 0.25], ["Sb", "4e", 0, 0, 0.3512]], "relaxed_in": "r²SCAN", "starting_structure": "a calculated one from the Open Quantum Materials Database"}, "values": {"plasma_frequency_eV": 4.07, "rms_fermi_velocity_1e5_m_per_s": 5.22, "resistivity_times_mean_free_path_1e-16_ohm_m2": 16.1, "lowest_plasma_frequency_eV": 3.91, "highest_plasma_frequency_eV": 4.14, "resistivity_times_mean_free_path_along_best_axis_1e-16_ohm_m2": 15.1, "resistivity_times_mean_free_path_along_worst_axis_1e-16_ohm_m2": 18.5}, "ground_state": {"method": "r²SCAN", "program": "dft", "energy_above_hull_meV_per_atom": 20, "magnetic_order": "none"}, "notes_on_the_results": {"notes": ["The plasma frequency is 4.14 eV in the ab plane and 3.91 along c, with a root mean square of 4.07. On their own k-mesh, these sums have 0.53 states per eV and atom at the Fermi level.", "The resistivity times λ is 15.1 × 10⁻¹⁶ Ω m² in the ab plane and 18.5 along c, with a harmonic mean of 16.1.", "The remaining notes are on the crystal's structure and ground state.", "The crystal lies 20 meV per atom above another structure of this formula, one built by analogy with a form of BaNi₂As₂, in space group C2/m."]}, "run_times": {"this_property": ["r²SCAN single point with band energies, 3 runs (5 atoms, 400 k-points): from 11 s (bands at 66 k-points) to 22 s (bands at 320 k-points) on 4 vCPUs (AMD EPYC), summing to 52 s.", "BoltzTraP2, band interpolation and Boltzmann transport, 2 runs (5 atoms, 5 bands): 6 s (66 irreducible k-points) and 6 s (180 irreducible k-points) on 4 vCPUs (AMD EPYC).", "Together these used 4.3 vCPU-minutes."]}}